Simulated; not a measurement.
{"formula": "Yb2Pd3Ge5", "space_group": "Ibam", "property": "plasma frequency and Fermi velocity", "method": {"name": "r²SCAN", "program": "The DFT code and BoltzTraP2 26.3.1", "known_error": "In our tests on 28 metals, its plasma frequencies missed the measured ones by 13% in the median and were mostly too high, most of all in the magnets Fe and FeSn, at 1.7 and 2.6 times the measured."}, "notes": ["BoltzTraP2 interpolated the bands from 1718 irreducible k-points. The sums over the Fermi surface are at 300 K, without spin–orbit coupling. The plasma frequency is Drude's, unscreened. All electrons are taken to have one mean free path λ, which isn't calculated. Correlations that make electrons heavier are left out.", "The remaining notes are on the crystal's structure and ground state.", "r²SCAN binds trivalent Yb too weakly, by about 0.6 eV for each Yb atom beyond its usual error, and divalent YbCl₂ by 0.4, in our tests against measurement. It also puts Yb's filled 4f levels too high, which narrows the gap of a compound of divalent Yb or closes it."], "caution": "The crystal's structure or ground state is in some doubt; see the notes after the results.", "structure": {"cell": {"a": 10.273, "b": 11.936, "c": 6.04}, "sites": [["Yb", "8j", 0.229, 0.3687, 0], ["Pd", "4a", 0, 0, 0.25], ["Pd", "8j", 0.1101, 0.6416, 0], ["Ge", "4b", 0.5, 0, 0.25], ["Ge", "8g", 0, 0.2222, 0.25], ["Ge", "8j", 0.1591, 0.104, 0]], "relaxed_in": "r²SCAN", "starting_structure": "a calculated one from the Open Quantum Materials Database"}, "values": {"plasma_frequency_eV": 2.92, "rms_fermi_velocity_1e5_m_per_s": 3.65, "resistivity_times_mean_free_path_1e-16_ohm_m2": 22.6, "lowest_plasma_frequency_eV": 2.76, "highest_plasma_frequency_eV": 3.13, "resistivity_times_mean_free_path_along_best_axis_1e-16_ohm_m2": 20.0, "resistivity_times_mean_free_path_along_worst_axis_1e-16_ohm_m2": 24.6}, "ground_state": {"method": "r²SCAN", "program": "dft", "energy_above_hull_meV_per_atom": 4, "magnetic_order": "none"}, "notes_on_the_results": {"notes": ["The plasma frequency is 3.13 eV along c, 2.84 along b and 2.76 along a, with a root mean square of 2.92. On their own k-mesh, these sums have 0.45 states per eV and atom at the Fermi level.", "The resistivity times λ is 20.0 × 10⁻¹⁶ Ω m² along c, 23.9 along a and 24.6 along b, with a harmonic mean of 22.6.", "The remaining notes are on the crystal's structure and ground state.", "Spin–orbit coupling takes the ground state's density of states at the Fermi level from 0.48 to 1.03 per eV per atom. So large a change may come from a sharp peak, and is then unreliable."]}, "run_times": {"this_property": ["r²SCAN single point with band energies, 12 runs (20 atoms, 144 k-points): from 31 s (bands at 51 k-points) to 4.6 min (bands at 573 k-points) on 16 vCPUs (Intel Xeon), summing to 27 min.", "BoltzTraP2, band interpolation and Boltzmann transport, 5 runs (20 atoms): from 8 s (34 bands, 51 irreducible k-points) to 34 s (34 bands, 1,718 irreducible k-points) on 4 vCPUs (AMD EPYC), summing to 80 s.", "Together these used 7.3 vCPU-hours."]}}